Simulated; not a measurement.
{"what": "The passage of one Ru atom through monolayer 1H-MoTe₂ with one Mo vacancy.", "series": ["Metals through monolayer 1H-MoTe₂ with one Mo vacancy (the metal changes)", "Ru through openings in monolayer 1H-MoTe₂ (the opening changes)", "Ru through sheets with one metal vacancy (the sheet changes)"], "method": "Plane-wave PAW DFT in our DFT code, with a smooth cutoff about 450 eV, Gaussian smearing of 0.01 eV, a dipole correction and a search for lower electronic states at each minimum and top. Structures, and every value that names no other method, are from r²SCAN+rVV10 on Γ alone, at its own lattice constant. The values of HSE06+rVV10, rev-vdW-DF2, RPBE are single points at those structures, and not their own minima or saddles. HSE06's rVV10 has our DFT code's own fitted damping. RPBE has no dispersion. Each value under energies includes the change that r²SCAN+rVV10 gave on a Γ-centred 3×3 k-mesh. The periodic cell is neutral, with one guest, and the sheet free-standing, with no substrate, metal film or field. Energies are static, with no zero-point or thermal terms, and with collinear spin and no spin–orbit coupling.", "search": "The learned potential PET-MAD-S 1.6 proposed the structures: it dropped the atom on up to ten spots of each face (or of one, where they're alike) and put it at 16 random places in the sheet, all within 2.6 Å of the defect's middle, and relaxed 3 ways through, of which 1 had its minima relaxed in DFT. The minima and tops given here were then relaxed in r²SCAN+rVV10, with every atom free and the cell fixed, the tops by a climbing elastic band. The atom was also dropped into the widest channel, and straight over the potential's best landing, in r²SCAN+rVV10 itself. The path is the lowest over all those hops, which may be joined through copies by symmetry. Hops that looked far lower than the highest weren't climbed. No path was tried on which the atom stays behind in place of one of the sheet's, so a lower route may exist.", "lab_check": "The barriers are unchecked, as we found no measured one for a metal's passage through a known opening. Against related measurements, mostly on supported sheets or bulk crystals, r²SCAN+rVV10 missed two of our marks. Taking a top under the free atom's energy plus 0.3 eV as passable, it gave 4 of 5 reported outcomes (3 of them inferred with DFT's help), but not the only one that was blocked, Au at bilayer silica. For K on graphene it gave a binding 46% (0.46 eV) stronger, and a height just over 7% lower, than those on graphite, against marks of 25% and 7%. It met our marks on 6 bond lengths in graphene's holes (1.2% off on average; 4 are EXAFS fits of N-doped carbon powders) and on adatoms' sites and magnetism (5 of 6 right, but not Co's site).", "known_errors": "The search can miss a lower path or minimum. A second one, with other random starts and twice the effort, moved 5 of 58 random cases' barriers by over 0.1 eV: one down by 0.4 eV (53%), and four up by 8 to 14%. Another learned potential led DFT to a barrier over 0.1 eV lower in 2 of 27 (by 4 to 5%), and to such a deeper minimum in 1 of 28 (by 7% of its binding). Cells about twice as large moved 10 barriers by 0.05 eV on average (1.5% of their mean, but 45% of the smallest), and their binding energies by up to 7%, though the cases that depend most on the k-mesh weren't among them. In 4 cases VASP, on the same structures, differed by up to 0.02 eV in the barrier (at most 8%) and up to 0.13 eV in the binding energy (29% of that one).", "definitions": "A minimum counts if the guest has pulled none of the sheet's atoms from its place and lies within 3.4 Å of the defect's axis, or else only where no other was found. A landing is the lowest such one that an atom dropped from that side relaxed into, which can lie within the sheet, or at which the proposed paths stopped at over 2.3 Å from the middle on that side, if the way from there has the same top. A barrier is the path's top over that landing, so it leaves out the energy to get away again afterwards. The binding energy is the free atom's and the empty sheet's, less that of the deepest minimum that counts, which needn't lie on the path. A height is over the sheet's middle plane, as that lies about the atom. The solid metal is hcp Ru.", "empty_sheet": {"cell": "Te42Mo20", "unstrained_lattice_constant_A": 3.54, "faces_are_alike": true, "widest_straight_channel_radius_to_the_nuclei_A": 2.06, "cell_moment_muB": {"r²SCAN+rVV10": 4.0, "HSE06+rVV10": 4.0, "rev-vdW-DF2": 4.0, "RPBE": 4.0}, "highest_filled_and_lowest_empty_level_from_the_upper_vacuum_eV": {"r²SCAN+rVV10": [-4.87, -4.43], "HSE06+rVV10": [-5.09, -4.28]}, "about": "This is the lowest form that was found from starts near the plain cut. One whose atoms have hopped to other sites could be lower.", "largest_move_as_the_opening_relaxed_A": 0.32}, "free_atom_moment_muB": {"r²SCAN+rVV10": 4.0, "HSE06+rVV10": 4.0, "rev-vdW-DF2": 4.0, "RPBE": 4.0}, "outcome": "From above the atom relaxes as far as it does from below, so no barrier was found on the way in. What holds it back is the depth of its minimum. Another drop stopped further out, at a height of 2.7 Å and 4.8 eV higher in r²SCAN+rVV10, and the hop in from there wasn't climbed. In r²SCAN+rVV10 the opening holds the atom 6.7 eV more tightly than the perfect sheet does, so getting away costs more than passing.", "energies": {"barrier_from_above_eV": {"r²SCAN+rVV10": 0.0}, "binding_energy_eV": {"r²SCAN+rVV10": 9.4, "HSE06+rVV10": 9.34, "rev-vdW-DF2": 9.76, "RPBE": 8.56}, "deepest_minimum_over_the_solid_metal_eV": {"r²SCAN+rVV10": -2.73}, "deepest_minimum_over_an_adatom_on_the_perfect_sheet_eV": {"r²SCAN+rVV10": -6.7, "HSE06+rVV10": -6.88, "rev-vdW-DF2": -6.75, "RPBE": -6.4}}, "agreement": {"binding_energy": "The 4 functionals span 1.20 eV (13% of r²SCAN+rVV10's value), and agree on the sign."}, "landing_from_above": {"height_A": 0.0, "nearest_neighbours_A": {"Te": [2.59, 2.59, 2.7, 2.7, 2.7, 2.7]}, "guest_hirshfeld_moment_muB": 0.0, "guest_bader_charge_e": -0.1, "largest_move_of_a_sheet_atom_A": 0.19, "cell_moment_muB": {"r²SCAN+rVV10": 0.0, "HSE06+rVV10": 0.0, "rev-vdW-DF2": 0.0, "RPBE": 0.0}, "highest_filled_and_lowest_empty_level_from_the_upper_vacuum_eV": {"r²SCAN+rVV10": [-4.69, -4.11], "HSE06+rVV10": [-5.07, -3.99]}}, "structures": {"about": "Cartesian positions in Å, from r²SCAN+rVV10, of the guest and of 24 of the sheet's atoms about its way.", "cell": [[15.928, 3.065, 0.0], [-10.619, 12.261, 0.0], [0.0, 0.0, 18.0]], "empty": ["Te 1.80 -1.00 1.67", "Te 1.80 -1.00 -1.67", "Mo -1.86 3.22 0.00", "Te 0.00 1.91 1.51", "Te 0.00 1.90 -1.51", "Mo 3.71 -0.03 0.00", "Te 5.37 -1.05 1.85", "Te 5.37 -1.05 -1.85", "Mo 1.85 3.23 0.00", "Te 3.54 2.03 1.79", "Te 3.54 2.03 -1.79", "Te -3.57 -4.09 1.83", "Te -3.57 -4.09 -1.83", "Mo -1.83 -3.14 0.00", "Te 0.00 -4.06 1.80", "Te 0.00 -4.06 -1.80", "Mo -3.72 -0.03 0.00", "Te -1.80 -1.00 1.67", "Te -1.80 -1.00 -1.67", "Te -3.55 2.03 1.79", "Te -3.55 2.03 -1.79", "Mo 1.83 -3.14 0.00", "Te 3.58 -4.09 1.83", "Te 3.57 -4.09 -1.83"], "landing_from_above": ["Ru 0.26 -0.15 0.00", "Te 1.84 -1.07 1.83", "Te 1.84 -1.07 -1.83", "Mo -1.87 3.21 0.00", "Te -0.07 1.96 1.66", "Te -0.07 1.96 -1.66", "Mo 3.55 -0.03 0.00", "Te 5.34 -1.03 1.80", "Te 5.34 -1.03 -1.80", "Mo 1.79 3.05 0.00", "Te 3.53 2.03 1.80", "Te 3.53 2.03 -1.80", "Te -3.52 -4.06 1.81", "Te -3.52 -4.06 -1.81", "Mo -1.75 -3.08 0.00", "Te 0.01 -4.09 1.80", "Te 0.01 -4.09 -1.80", "Mo -3.71 0.02 0.00", "Te -1.73 -0.92 1.67", "Te -1.73 -0.92 -1.67", "Te -3.57 2.06 1.80", "Te -3.57 2.06 -1.80", "Mo 1.80 -3.06 0.00", "Te 3.56 -4.11 1.80", "Te 3.56 -4.11 -1.80"]}, "run_times": ["relaxation with r²SCAN+rVV10 in our DFT code (3 atoms): 9 s on 8 vCPUs (AMD EPYC).", "starting structures, relaxed by the learned potential PET-MAD-S 1.6 (62 atoms): 40 s on 4 vCPUs (AMD EPYC).", "r²SCAN+rVV10 relaxations in our DFT code, with searches for lower electronic states, 28 runs (62 to 63 atoms): 270 to 3,017 s each on 16 vCPUs (AMD EPYC, Intel Xeon).", "a search for resting places and paths, by the learned potential PET-MAD-S 1.6 (63 atoms): 165 s on 8 vCPUs (Intel Xeon).", "single points in our DFT code, with searches for lower electronic states, by r²SCAN+rVV10, rev-vdW-DF2, RPBE, 3 runs (1 to 63 atoms): 30 to 1,206 s each on 16 vCPUs (AMD EPYC).", "HSE06+rVV10 single point in our DFT code, started from r²SCAN+rVV10's, with searches for lower electronic states, 3 runs (1 to 63 atoms): 26 to 86 s each on one H200.", "r²SCAN+rVV10 relaxation of the solid metal in our DFT code (2 atoms): 10 s on 8 vCPUs (AMD EPYC)."]}